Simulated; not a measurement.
{"formula": "Cs3Dy3ZrS8", "space_group": "R-3m", "property": "Bader charges", "method": {"name": "r²SCAN+rVV10, with Bader's analysis of the density", "program": "our DFT code", "known_error": "In our tests on ten compounds of lanthanides with 4f in the core, our DFT code's charge on the lanthanide was 0.03 to 0.08 e higher than VASP's, and no other element's differed by more."}, "notes": ["Sites are numbered by element in the order of the structure's list, and are given only where an element's atoms differ by 0.05 e or more.", "A Bader charge is not an oxidation state: in a salt it's usually smaller, and in an alloy it also counts how the atoms share the space.", "Our own script averages the atoms' charges, and gives any maximum of the density on a bond between two like atoms of a non-metal or metalloid to those atoms.", "The remaining notes are on the crystal's structure and ground state.", "Dy is calculated as trivalent, with its 4f electrons held in the core, so their moment and levels are left out. Its PAW file is pslibrary's, regenerated with an added f projector that was set by agreement with VASP.", "The gap in r²SCAN+rVV10 is usually too narrow, but the 4f levels that are left out, above all Pr's and Tb's, can really lie inside a wide gap, and make the real one narrower still."], "values": {"mean_charges_e": {"Cs": 0.81, "Dy": 1.96, "Zr": 2.24, "S": -1.32}, "charges_of_unlike_sites_e": {"S1": -1.36, "S2": -1.3}, "mean_basin_volumes_Å3": {"Cs": 35.6, "Dy": 15.7, "Zr": 12.7, "S": 32.1}}, "structure": {"cell": {"a": 7.906, "c": 24.442}, "sites": [["Cs", "9d", 0.5, 0, 0.5], ["Dy", "9e", 0.5, 0, 0], ["Zr", "3a", 0, 0, 0], ["S", "6c", 0, 0, 0.2727], ["S", "18h", 0.1587, 0.8413, 0.0589]], "relaxed_in": "r²SCAN+rVV10", "starting_structure": "a calculated one from the Alexandria database"}, "ground_state": {"method": "r²SCAN+rVV10", "program": "our DFT code", "energy_above_hull_meV_per_atom": 4, "magnetic_order_without_4f_moments": "none"}, "notes_on_the_results": {"notes": ["The basins leave out 4% of the cell, where the density is under 0.001 electrons per bohr³."]}, "run_times": {"this_property": ["Our DFT code, r²SCAN+rVV10 single point with Bader charges (15 atoms, 108 k-points): 71 s on 4 vCPUs (Intel Xeon)."]}}